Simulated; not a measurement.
{"formula": "Rh4IrPt3", "space_group": "C2/m", "property": "plasma frequency and Fermi velocity", "method": {"name": "r²SCAN", "program": "The DFT code and BoltzTraP2 26.3.1", "known_error": "In our tests on 28 metals, its plasma frequencies missed the measured ones by 13% in the median and were mostly too high, most of all in the magnets Fe and FeSn, at 1.7 and 2.6 times the measured."}, "notes": ["The sums over the Fermi surface are at 300 K, without spin–orbit coupling. The plasma frequency is Drude's, unscreened. All electrons are taken to have one mean free path λ, which isn't calculated. Correlations that make electrons heavier are left out."], "caution": "Some of these results are doubtful; see the notes after them.", "values": {"plasma_frequency_eV": 6.54, "rms_fermi_velocity_1e5_m_per_s": 4.18, "resistivity_times_mean_free_path_1e-16_ohm_m2": 5.26, "lowest_plasma_frequency_eV": 6.37, "highest_plasma_frequency_eV": 6.64, "resistivity_times_mean_free_path_along_best_axis_1e-16_ohm_m2": 5.04, "resistivity_times_mean_free_path_along_worst_axis_1e-16_ohm_m2": 5.47}, "structure": {"cell": {"a": 8.628, "b": 3.852, "c": 7.725, "beta": 116.6}, "sites": [["Rh", "4i", 0.2501, 0, 0.3728], ["Rh", "4i", 0.25, 0, 0.8772], ["Ir", "2a", 0, 0, 0], ["Pt", "2c", 0, 0, 0.5], ["Pt", "4i", 0.4984, 0, 0.7544]], "relaxed_in": "r²SCAN", "starting_structure": "a calculated one from the Alexandria database"}, "ground_state": {"method": "r²SCAN", "program": "dft", "energy_above_hull_meV_per_atom": 18, "magnetic_order": "none"}, "notes_on_the_results": {"notes": ["The plasma frequency is 6.64 eV at 7° from the normal to the bc plane, 6.63 along b and 6.37 at 7° from c, with a root mean square of 6.54. On their own k-mesh, these sums have 1.35 states per eV and atom at the Fermi level.", "The resistivity times λ is 5.04 × 10⁻¹⁶ Ω m² along b, 5.31 at 4° from a and 5.47 at 4° from the normal to the ab plane, with a harmonic mean of 5.26.", "These figures aren't quite converged: between the two densest k-meshes that were used, the lowest, the middle and the highest plasma frequency differ by 0.21, 0.22 and 0.24 eV, and their root mean square by 3%.", "A check of the slopes at some points suggests that the interpolation makes the plasma frequency about 3% too low."]}, "run_times": {"this_property": ["r²SCAN single point with band energies, 22 runs (8 atoms, 400 k-points): from 11 s (bands at 184 k-points) to 42 s (bands at 1,092 k-points) on 16 vCPUs, summing to 7.0 min.", "BoltzTraP2, band interpolation and Boltzmann transport, 3 runs (8 atoms, 11 bands): from 5 s (184 irreducible k-points) to 18 s (1,363 irreducible k-points) on 4 vCPUs (AMD EPYC), summing to 30 s.", "BoltzTraP2, band interpolation and Boltzmann transport, 2 runs (8 atoms, 11 bands): 39 s (3,727 irreducible k-points) and 6.9 min (10,918 irreducible k-points) on 32 vCPUs (AMD EPYC).", "Together these used 5.9 vCPU-hours."]}}